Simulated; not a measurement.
{"property": "how strain changes a hop's barrier", "host": "β-Si3N4", "formula": "Si3N4", "defect": "an interstitial Fe", "symbol": "Fe_i", "method": "Plane-wave PAW DFT, in a supercell of 168 sites with one k-point away from Γ, Gaussian smearing of 0.01 eV and no symmetry, at 0 K and without vibrations, dispersion or spin–orbit coupling. The starts are the lowest form and the highest saddle of the lowest path for long-range travel that a search with elastic bands had found in r²SCAN, without strain and with an older build. r²SCAN relaxed the atoms to 0.005 eV/Å without strain, and to 0.01 at each strain of the series. The saddle, to twice those forces, came from a minimum-mode search that tested its curvature and order once but not its ends, and was mostly followed by relaxations across that mode and our own Newton steps along it. HSE06 and PBEsol each moved the atoms again, without strain. Each method has its own lattice and elastic constants, and its cutoff's middle is 570 eV in r²SCAN, 510 eV in HSE06 and 510 eV in PBEsol. Each relaxed cell was searched for lower electronic states, with an open shell's net spin held. A strained one starts from the unstrained structure and magnetic order, so another form may come lower under strain. Dipoles come from the stress less the perfect supercell's, averaged over the defect's own symmetry. Charged formation energies have Kumagai and Oba's correction, with r²SCAN's static permittivity and its slope in the strain. Their dipoles take the band edge's own slope, in place of the program's estimated offset. A barrier is a plain difference of energies.", "known_error": "This kind missed its check against measurements. The main methods missed five measured migration volumes, all small, by 93% of their mean size on average. Only one was in a host with a gap, germanium, where r²SCAN has the right sign but over twice the size. No saddle's anisotropy was checked. A migration volume can depend on the supercell's size, mostly in oxides and Ge. In r²SCAN a larger supercell changed 13 of 77 migration volumes by over 10% and 0.5 Å³, with a median of 19% among those. Ten of them were among the 32 in oxides, and two among the five in Ge.", "definitions": "Strain and stress are positive in tension. The conventional cell's a lies along x and its b in the plane of x and y, and tensors are listed as xx, yy, zz, yz, xz and xy. The elastic dipole is minus the formation energy's slope in the strain, with the atoms' chemical potentials fixed. The relaxation volume is that energy's slope in the pressure, where 1 Å³ is 6.24 meV/GPa. It's the crystal's change of volume at a fixed number of sites. An atom's listed neighbours are only its nearest, and may leave out bonds that are over about a tenth longer. A charged defect's values depend on where its electrons go, and have the Fermi level tied to the valence band's top unless they name the conduction band. Where a strain splits either edge, dipoles and slopes take its mean. The barrier is the saddle's energy over the lowest form's, which needn't lie beside it, and leaves out the defect's formation. The migration dipole is the saddle's less the mean over the lowest form's orientations, and a positive migration volume means that pressure raises the barrier. Under biaxial strain the crystal is a film on the named plane with a free face, and under uniaxial stress a bar along the named direction with free sides, both by linear elasticity. Slopes are for the printed orientation under each equivalent plane or direction. The series takes at each sign the one that lowers the energy most, as if the defect could turn, and does so for the form and the saddle separately, so it gives the easiest copy of this hop, which needn't be enough for long-range travel. The barrier's slopes hold only while a strain splits the lowest form's orientations by less than kT.", "notes": ["This charge needn't be the stable one at a given Fermi level.", "Without strain, one such path runs only along one line, or any equivalent one, and the search found none as low that spreads further.", "All the methods share a supercell and k-point that needn't have the host's symmetry. Where an unpaired electron has nearly equal orbitals to choose from, that can pick one or turn the dipole."], "host_crystal": {"space_group": "P6_3/m", "a_b_c_Å": {"r²SCAN": [7.605, 7.605, 2.906], "HSE06": [7.598, 7.598, 2.903], "PBEsol": [7.624, 7.624, 2.91]}, "volume_per_atom_Å3": {"r²SCAN": 10.4, "HSE06": 10.36, "PBEsol": 10.46}, "bulk_modulus_GPa": {"r²SCAN": 254, "HSE06": 257, "PBEsol": 241}, "elastic_constants_in_r²SCAN_GPa": {"C11": 436, "C12": 197, "C13": 113, "C33": 569, "C44": 109, "C66": 120}, "band_gap_eV": {"r²SCAN": 4.99, "HSE06": 5.78, "PBEsol": 4.18}, "gap_under_pressure_meV_per_GPa": {"r²SCAN": 14.4, "HSE06": 13.8, "PBEsol": 13.3}}, "lowest_form": {"charge": 1, "net_spin_μB": 3, "structure_in_r²SCAN": {"point_group_within_0.04_Å": "-3", "in_words": "One Fe lies between the sites, with 6 N at 2.44 Å and 6 Si at 2.80 Å. The largest moments, in μB, are 2.83 on Fe.", "nearest_atoms_Å": ["Fe 0.00 0.00 0.00", "N -1.34 -1.90 0.73", "N 0.98 -2.11 -0.73", "N -2.31 0.21 -0.73", "N 2.32 -0.21 0.73", "N 1.34 1.90 -0.73", "N -0.98 2.11 0.73", "Si -2.22 -1.54 -0.74", "Si -2.44 1.15 0.74", "Si 2.44 -1.15 -0.74", "Si -0.22 2.69 -0.74", "Si 2.22 1.54 0.74", "Si 0.23 -2.69 0.74"]}, "Bader_charges_and_volumes_in_r²SCAN": "Fe +0.78 e and 13.4 Å³; the perfect host's N -2.41 e and 15.9 Å³; the perfect host's Si +3.22 e and 3.1 Å³", "elastic_dipole_eV": {"r²SCAN": [2.3, 2.3, 4.1, 0.0, 0.0, 0.0], "HSE06": [2.6, 2.6, 3.5, 0.0, 0.0, 0.0], "PBEsol": [0.7, 0.7, 4.8, 0.0, 0.0, 0.0]}, "relaxation_volume_Å3": {"r²SCAN": 1.8, "HSE06": 1.8, "PBEsol": 1.3}, "relaxation_volume_with_the_Fermi_level_at_the_conduction_band_Å3": {"r²SCAN": 4.1, "HSE06": 4.0, "PBEsol": 3.4}}, "saddle": {"charge": 1, "net_spin_μB": 3, "structure_in_r²SCAN": {"point_group_within_0.04_Å": "m", "in_words": "One Fe lies between the sites, with 2 N at 2.18 to 2.23 Å, 1 Si at 2.49 Å and 3 N at 2.57 to 2.58 Å. The largest moments, in μB, are 2.79 on Fe.", "nearest_atoms_Å": ["Fe 0.00 0.00 0.00", "N -1.11 1.87 0.00", "N 2.19 -0.46 0.00", "Si 2.12 1.31 0.00", "N 1.25 1.70 -1.46", "N 1.25 1.70 1.46", "N -1.42 -2.15 0.00"]}, "Bader_charges_and_volumes_in_r²SCAN": "Fe +0.76 e and 13.8 Å³", "elastic_dipole_eV": {"r²SCAN": [2.6, 6.2, 2.9, 0.0, 0.0, -1.3], "HSE06": [2.7, 6.3, 2.2, 0.0, 0.0, -1.5], "PBEsol": [1.7, 4.4, 3.6, 0.0, 0.0, -0.5]}, "relaxation_volume_Å3": {"r²SCAN": 2.5, "HSE06": 2.4, "PBEsol": 2.1}, "relaxation_volume_with_the_Fermi_level_at_the_conduction_band_Å3": {"r²SCAN": 4.8, "HSE06": 4.6, "PBEsol": 4.3}}, "hop": {"largest_moves_between_its_ends": "Fe by (0.0, 0.0, 1.5) Å", "barrier_eV": {"r²SCAN": 0.54, "HSE06": 0.56, "PBEsol": 0.52}, "migration_dipole_eV": {"r²SCAN": [0.3, 3.9, -1.2, 0.0, 0.0, -1.3], "HSE06": [0.1, 3.8, -1.3, 0.0, 0.0, -1.5], "PBEsol": [1.0, 3.7, -1.2, 0.0, 0.0, -0.5]}, "migration_volume_Å3": {"r²SCAN": 0.7, "HSE06": 0.6, "PBEsol": 0.8}, "slopes_of_the_barrier": {"meV_per_%_of_biaxial_strain": {"(0 0 1)": {"r²SCAN": -46, "HSE06": -44, "PBEsol": -52}}, "meV_per_%_of_strain_under_uniaxial_stress": {"[1 0 0]": {"r²SCAN": 12, "HSE06": 13, "PBEsol": 5}, "[1 1 0]": {"r²SCAN": -10, "HSE06": -7, "PBEsol": -19}, "[0 1 0]": {"r²SCAN": -42, "HSE06": -45, "PBEsol": -30}}}, "classical_rates_with_an_assumed_prefactor_of_1e13_per_s": {"at_400_°C": {"log10_of_hops_per_s": {"r²SCAN": 9.0, "HSE06": 8.8, "PBEsol": 9.1}, "factor_at_1_GPa_of_pressure": {"r²SCAN": 0.93, "HSE06": 0.94, "PBEsol": 0.92}, "range_of_the_methods_in_decades": 0.3}, "at_1000_°C": {"log10_of_hops_per_s": {"r²SCAN": 10.9, "HSE06": 10.8, "PBEsol": 10.9}, "factor_at_1_GPa_of_pressure": {"r²SCAN": 0.96, "HSE06": 0.97, "PBEsol": 0.95}, "range_of_the_methods_in_decades": 0.2}}}, "agreement_of_the_methods": "Each of the defect's volumes and slopes has 3 methods. Of the 9 that aren't close to zero, they agree on every sign, and their range is a median 27% of the largest size.", "series_in_r²SCAN": {"hydrostatic_pressure": {"volume_change_%": [-1.5, 0.0, 1.5], "pressure_GPa": [3.93, 0.0, -3.69], "lowest_form": {"mean_distance_from_Fe_to_its_6_nearest_N_Å": [2.426, 2.437, 2.448]}, "saddle": {"mean_distance_from_Fe_to_its_2_nearest_N_Å": [2.206, 2.206, 2.206]}, "barrier_eV": [0.553, 0.538, 0.521]}, "biaxial_strain_on_(0 0 1)": {"strain_%": [-2.0, -1.0, 0.0, 1.0, 2.0], "stress_GPa": [-12.22, -6.0, 0.0, 5.76, 11.26], "volume_change_per_unit_strain": 1.6, "lowest_form": {"mean_distance_from_Fe_to_its_6_nearest_N_Å": [2.393, 2.415, 2.437, 2.458, 2.48]}, "saddle": {"mean_distance_from_Fe_to_its_2_nearest_N_Å": [2.187, 2.197, 2.206, 2.215, 2.224]}, "barrier_eV": [0.63, 0.584, 0.538, 0.492, 0.447]}, "uniaxial_stress_along_[1 0 0]_unless_another_is_named": {"strain_%": [-1.0, 0.0, 1.0], "stress_GPa": [-3.38, 0.0, 3.43], "volume_change_per_unit_strain": 0.46, "lowest_form": {"mean_distance_from_Fe_to_its_6_nearest_N_Å": [2.431, 2.437, 2.443]}, "saddle": {"direction": ["[1 0 0]", null, "[0 1 0]"], "mean_distance_from_Fe_to_its_2_nearest_N_Å": [2.21, 2.206, 2.242]}, "barrier_eV": [0.524, 0.538, 0.492]}}, "run_times": ["r²SCAN relaxation and search for lower states of the perfect supercell, in the DFT code (168 atoms): 95 s on 8 vCPUs (AMD EPYC).", "r²SCAN relaxation and search for lower states, in the DFT code (169 atoms): 255 s on 8 vCPUs (AMD EPYC).", "r²SCAN relaxations and searches for lower states under strain of the perfect supercell, in the DFT code, 4 runs (168 atoms): 158 to 314 s each on 8 vCPUs (AMD EPYC).", "r²SCAN relaxations and searches for lower states under strain, in the DFT code (169 atoms): 1,712 s on 8 vCPUs (AMD EPYC).", "r²SCAN saddle search and search for lower states, in the DFT code (169 atoms): 2,550 s on 8 vCPUs (AMD EPYC).", "r²SCAN saddle searches and searches for lower states under strain, in the DFT code (169 atoms): 4,619 s on 8 vCPUs (Intel Xeon).", "HSE06 relaxation and search for lower states of the perfect supercell, in the DFT code (168 atoms): 25 s on one H200.", "HSE06 relaxation and search for lower states, in the DFT code (169 atoms): 28 s on one H200.", "HSE06 saddle search and search for lower states, in the DFT code (169 atoms): 30 s on one H200.", "PBEsol relaxation and search for lower states of the perfect supercell, in the DFT code (168 atoms): 61 s on 8 vCPUs (AMD EPYC).", "PBEsol relaxation and search for lower states, in the DFT code (169 atoms): 219 s on 8 vCPUs (Intel Xeon).", "PBEsol saddle search and search for lower states, in the DFT code (169 atoms): 278 s on 8 vCPUs (Intel Xeon)."]}